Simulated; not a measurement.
{"formula": "WSe2", "space_group": "P-6m2", "property": "one free layer's structure and bands, and the energy to peel it off the crystal", "method": {"name": "r²SCAN+rVV10, with HSE06 for the gap that is marked so", "program": "dft", "known_error": "In our tests its exfoliation energies lay within the wide scatter of measurements for three crystals and 35% under the one measurement for a fourth, the gaps of 11 monolayers were on average a fifth narrower than tunnelling spectra give on a substrate (which itself narrows them), and the ionisation energies of three dichalcogenides were within 0.15 eV of the usual values on a substrate, so that with the narrow gaps their affinities came out 0.4 to 0.6 eV too large, while wide-gap BN's ionisation energy was 1.5 eV too small. Those tests were all without HSE06."}, "notes": ["The layer's other figures leave out spin–orbit coupling.", "The shortest contact between the crystal's layers is Se–Se.", "The layer was relaxed with about 14 Å of vacuum between its images, keeping its symmetry, and wasn't tested for distortions or unstable vibrations. Its cell is converged to about 0.3% by its stress, with any steps made between relaxations in fixed cells.", "The space group and the ground state are the bulk crystal's, as are the sizes of the errors in the later notes, though their warnings about the method hold for the layer too.", "The remaining notes are on the crystal's structure and ground state.", "The gap in r²SCAN+rVV10 is typically 20 to 30% too narrow, by our tests."], "caution": "Some of these results are doubtful; see the notes after them.", "values": {"exfoliation_energy_meV_per_Å2": 20.3, "exfoliation_energy_meV_per_atom": 64, "exfoliation_energy_from_a_better_stacking_meV_per_Å2": 22.9, "layer_band_gap_eV": 1.7, "layer_gap_is_direct": true, "layer_valence_top_at": "K", "layer_conduction_bottom_at": "K", "layer_band_gap_hse06_eV": 2.04, "layer_band_gap_with_spin_orbit_eV": 1.41, "layer_ionisation_energy_eV": 5.35, "layer_electron_affinity_eV": 3.65, "layer_magnetic_order": "none", "layer_thickness_between_outermost_nuclei_Å": 3.33, "layer_strain_when_freed_percent": 0.0, "layer_spacing_in_the_crystal_Å": 6.78, "shortest_contact_between_layers_Å": 3.76}, "structure": {"free_layer": {"layer_group_in_its_standard_setting": "p-6m2", "cell": {"a": 3.299, "b": 3.299, "gamma": 120.0}, "columns": ["element", "x", "y", "height_Å"], "atoms": [["W", 0.0, 0.0, 0.0], ["Se", 0.6667, 0.3333, -1.664], ["Se", 0.6667, 0.3333, 1.664]], "relaxed_in": "r²SCAN+rVV10"}, "bulk_crystal": {"cell": {"a": 3.299, "c": 20.329}, "sites": [["W", "1a", 0, 0, 0], ["W", "2h", "1/3", "2/3", 0.3234], ["Se", "2g", 0, 0, 0.2415], ["Se", "2g", 0, 0, 0.4053], ["Se", "2h", "1/3", "2/3", 0.0819]], "relaxed_in": "r²SCAN+rVV10", "starting_structure": "a calculated one from the Alexandria database"}}, "ground_state": {"method": "r²SCAN+rVV10", "program": "dft", "energy_above_hull_meV_per_atom": 9, "magnetic_order": "none"}, "notes_on_the_results": {"notes": ["By an estimate from runs of rigid layers, the crystal would gain 2.7 meV/Å² by sliding its layers to another stacking.", "Where the edges lie is less sure than the gap, since other valleys may come close.", "In HSE06, by the DFT code, at the same positions and without spin–orbit coupling, the layer's gap is 2.04 eV, direct or nearly so. The crystal's gap in HSE06 is 1.60 eV.", "In the DFT code's r²SCAN+rVV10, the layer's gap is 1.41 eV with spin–orbit coupling and 1.70 eV without.", "The remaining notes are on the crystal's structure and ground state.", "The crystal lies 9 meV per atom above another structure of this formula, a measured one (COD 9012193) in space group P6_3/mmc."]}, "run_times": {"this_property": ["r²SCAN+rVV10 single point, 26 runs: from 5 s (3 atoms, 49 k-points, cell with vacuum) to 27 s (9 atoms, 98 k-points) on 4 vCPUs (AMD EPYC), summing to 7.2 min.", "r²SCAN+rVV10 relaxation in a fixed cell, 2 runs (3 atoms, 49 k-points, cell with vacuum, 3 steps): 5 to 7 s each on 4 vCPUs (AMD EPYC).", "r²SCAN+rVV10 single point with band energies, 4 runs (3 atoms, 49 k-points, cell with vacuum): from 7 s to 10 s (both of those: bands at 18 k-points) on 4 vCPUs (AMD EPYC), summing to 35 s.", "HSE06 single point with band energies, 2 runs: 11 s (3 atoms, 98 k-points, bands at 3 k-points, cell with vacuum) and 34 s (9 atoms, 128 k-points, bands at 5 k-points) on 16 vCPUs (AMD EPYC).", "r²SCAN+rVV10+SOC single point with band energies (3 atoms, 72 k-points, bands at 10 k-points, cell with vacuum): 13 s on 4 vCPUs (AMD EPYC).", "r²SCAN+rVV10+SOC single point with band energies (3 atoms, 72 k-points, with a search for the band edges over many further k-points, cell with vacuum): 7 s on 16 vCPUs (AMD EPYC).", "Together these used 47 vCPU-minutes."]}}